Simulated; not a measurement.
{"formula": "CaUV2O9", "space_group": "Pmn2_1", "property": "relaxed structure and formation energy", "method": {"name": "r²SCAN", "program": "dft", "known_error": "On compounds of Pa to Cm in our tests, with or without rVV10, it missed over 50 measured formation enthalpies by 0.07 to 0.08 eV per atom and 147 volumes by 2.2% on average. Its competing phases and elements may have used any of our builds. Put on one zero, their energies agreed within 0.13 meV per atom in nine of ten, but about one magnetic run in fifty ended in another state."}, "notes": ["The values with spin–orbit coupling rest on a further run, with no atom moved. All the others leave it out. With Pa to Cm we haven't tested the coupling's effect on the formation energy against measurement, and it can differ much between functionals and between programs.", "The hull is built from a list of measured and predicted phases of these elements, in the same method. Most of those were relaxed by a learned potential and then loosely by DFT, which in a few left the potential's cell as it was.", "In our tests the cohesive energies of 22 transition metals missed by 0.4 eV per atom on average, and a compound carries its elements' errors in proportion.", "In our tests the cohesive energies of Th to Cm missed by up to 1 eV per atom.", "A label such as V1 counts that element's sites, in the structure's order.", "The formation energy is relative to fcc Ca, α-U, bcc V and O₂ molecules.", "Our list of phases has no other structure of this formula, so none was compared.", "Uranium has no stable isotope, so this crystal is radioactive.", "Where empty 5f levels set the gap, that in r²SCAN can be far narrower than a hybrid functional's, and we haven't tested it against measurement.", "With spin–orbit coupling a gap in r²SCAN is usually too narrow, so it needn't be nearer the real one than the gap without."], "values": {"formation_energy_eV_per_atom": -2.98, "energy_above_hull_meV_per_atom": 0, "cohesive_energy_eV_per_atom": 6.25, "band_gap_eV": 2.66, "gap_is_direct": true, "least_direct_gap_eV": 2.66, "density_g_per_cm3": 4.24, "volume_Å3_per_atom": 15.79, "magnetic_order": "none", "formation_energy_with_spin_orbit_eV_per_atom": -2.991, "band_gap_with_spin_orbit_eV": 2.31, "least_direct_gap_with_spin_orbit_eV": 2.31, "dimensions_of_bonding": 3, "is_polar": true, "nearest_neighbours_Å": {"V–O": 1.63, "U–O": 1.81, "Ca–O": 2.35}, "neighbours": {"Ca": "7 O at 2.35 to 2.53 Å [CaO₇ pentagonal bipyramid]", "U": "7 O (2 at 1.81 to 1.82 and 5 at 2.25 to 2.46 Å, the nearest two 178° apart) [distorted UO₇ pentagonal bipyramid]", "V1 and V2": "4 O at 1.63 to 1.78 Å [VO₄ tetrahedron, angles 98 to 115°]", "O1 and O2": "1 U at 1.81 to 1.82 Å and 1 Ca at 2.37 to 2.46 Å", "O3": "1 V at 1.69 Å and 1 U at 2.25 Å", "O4": "1 V at 1.63 Å and 1 Ca at 2.38 Å", "O5": "2 V at 1.75 and 1.78 Å (146° apart)", "O6 and O7": "1 V at 1.69 to 1.71 Å, 1 Ca at 2.35 to 2.53 Å and 1 U at 2.30 to 2.46 Å"}, "shortest_distances_of_other_pairs_Å": {"U–V": 3.19, "Ca–V": 3.22, "V–V": 3.38, "Ca–U": 3.99}, "lowest_mixture_of_other_formulas": [{"formula": "UV2O8", "space_group": "Pnma", "share_of_atoms": 0.564, "formation_energy_eV_per_atom": -2.782, "structure_is_from": "the Materials Project"}, {"formula": "Ca2V2O7", "space_group": "P-1", "share_of_atoms": 0.282, "formation_energy_eV_per_atom": -3.016, "structure_is_from": "the Materials Project"}, {"formula": "CaUO4", "space_group": "R-3m", "share_of_atoms": 0.154, "formation_energy_eV_per_atom": -3.479, "structure_is_from": "the Materials Project"}], "energy_above_that_mixture_meV_per_atom": -25}, "structure": {"cell": {"a": 7.192, "b": 6.81, "c": 8.385}, "sites": [["Ca", "2a", 0, 0.1499, 0], ["U", "2a", 0, 0.104, 0.4903], ["V", "2a", 0, 0.6425, 0.5573], ["V", "2a", 0, 0.6804, 0.9589], ["O", "2a", 0, 0.073, 0.2757], ["O", "2a", 0, 0.1246, 0.7069], ["O", "2a", 0, 0.4305, 0.4532], ["O", "2a", 0, 0.4872, 0.0745], ["O", "2a", 0, 0.5851, 0.7613], ["O", "4b", 0.1775, 0.7958, 0.5136], ["O", "4b", 0.1853, 0.8348, 0.9867]], "relaxed_in": "r²SCAN", "before_relaxation": {"source": "a calculated one from the Open Quantum Materials Database", "left_out_as_compressed": true, "compared_with": "the relaxed cell, which is over 3% larger"}}, "notes_on_the_results": {"notes": ["DFT reaches this structure both by itself and after a learned potential has taken the relaxation's first steps. No distortion of lower symmetry was looked for, except any that an order of spins or orbitals brings, so the crystal may be unstable against one.", "Through its 7 O, Ca shares edges with 2 U and 1 V, and corners with 2 U and 3 V. Through its 7 O, U shares edges with 2 Ca and 1 V, and corners with 2 Ca and 3 V. Through its 4 O, V1 shares an edge with 1 U, and corners with 2 Ca, 1 U and 1 V (V–O–V 146°). Through its 4 O, V2 shares an edge with 1 Ca, and corners with 1 Ca, 2 U and 1 V (V–O–V 146°).", "No moments survive from a start with parallel spins.", "The band gap is direct, at the zone-boundary point k = (0, 0.5, 0). The conduction bands are as low at the zone-boundary point k = (0.5, 0.5, 0), to within 0.01 eV. Here k is in the reciprocal axes of the conventional cell."]}, "run_times": {"relaxation_and_ground_state": ["The learned potential PET-OMat, first guess at the structure, which DFT may not use (26 atoms): 9 s on 4 vCPUs (AMD EPYC).", "r²SCAN single point, 3 runs (26 atoms): from 29 s (3×3×3 k-mesh) to 2.1 min (36 k-points, spin-polarised) on 4 vCPUs (Intel Xeon), summing to 4.2 min.", "r²SCAN single point (26 atoms, 96 k-points): 23 s on 16 vCPUs (Intel Xeon).", "r²SCAN relaxation, 2 runs (26 atoms): 62 s (24 k-points, 10 steps) and 83 s (3×3×3 k-mesh, 9 steps) on 16 vCPUs.", "r²SCAN single point with band energies, 2 runs (26 atoms, 24 k-points): 23 s (bands at 27 k-points) and 53 s (bands at 73 k-points) on 16 vCPUs (Intel Xeon).", "r²SCAN+SOC single point with band energies, 2 runs (26 atoms, 3×3×3 k-mesh): 39 s (with a search for the band edges over many further k-points) and 74 s (bands at 13 k-points) on 16 vCPUs (Intel Xeon).", "Together these used 1.9 vCPU-hours."]}}